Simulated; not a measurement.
{"material": "amorphous Si₂₉Se₄₀Te₃₁", "nominal_atomic_percent": {"Se": 40.0, "Si": 29.0, "Te": 31.0}, "how_its_cells_were_made": "A learned potential (a NEP) cooled 6 melts of about 100 atoms (starting temperature 1200 K) at 0.7 K/ps, under 0.3 GPa, and another, PET-MAD, annealed them. VASP, in r²SCAN+rVV10 without spin, then relaxed each glass's atoms and volume at 0 K. The melts were cooled under a load, which was chosen to bring six trial glasses near their measured densities. So fast a quench leaves more disorder than a real glass has, and the composition may really crystallise or unmix.", "cells": 6, "density": {"method": "The volume that VASP's r²SCAN+rVV10 gave after the learned potential's quench.", "known_error": "It was about 4% under the measured density in 32 chalcogenide glasses and films.", "g_per_cm3": 3.82}, "thermal_conductivity": {"method": "Calculated by the harmonic theory of Allen and Feldman, in r²SCAN+rVV10 without spin, by our plane-wave PAW DFT code. That relaxed each cell's atoms again at its volume, to 0.003 eV/Å, and found its force constants by perturbation theory, at 300 eV and Γ. They were interpolated to 4×4×4 wavevectors, with the long-ranged forces of the Born charges. A mode's diffusivity sums its couplings to the others by the heat flux, and we gave that sum's delta function a Gaussian's standard deviation of 0.41 to 0.42 meV, which is four spacings of the lower half of the modes. The modes have Bose–Einstein statistics, and the structure is frozen at every temperature. Anharmonicity, the long free paths of sound waves, any electrons' heat and a film's interfaces are left out.", "known_error": "It usually reads low, and it failed its check on changes. For about 35 chalcogenide glasses and films at room temperature, it gave a median of about 0.75 of the measured value, and 0.6 to 1.15 for eight in ten. Most bulk selenides read about 0.7, as did Ge₂Sb₂Te₅, the best-measured film, while one laboratory's films and two Te-rich glasses mostly read high. It followed the changes among bulk Ge–Ga–Se glasses, but among like tellurides it did worse than assuming none. Other temperatures are unchecked, and many such glasses soften or crystallise below 600 K.", "numerical_tests": "In tests on about ten chalcogenide cells, another k-point moved the value at 300 K by up to 4%, and the recommended 500 eV by about 1% at most. Leaving out the Born charges' forces lowered it by 2 to 6%. VASP's force constants, with our own sum, gave 7% more in one cell. Twice the atoms moved GeSe₂'s by −1 ± 3%.", "at_300_k_w_per_m_k": 0.122, "its_standard_error_over_the_cells": 0.003, "by_cell_at_300_k_w_per_m_k": {"1": 0.132, "2": 0.127, "3": 0.113, "4": 0.117, "5": 0.117, "6": 0.128}, "thermal_diffusivity_at_300_k_mm2_per_s": 0.112, "by_temperature_w_per_m_k": {"100 K": 0.104, "150 K": 0.112, "200 K": 0.117, "250 K": 0.12, "300 K": 0.122, "400 K": 0.124, "500 K": 0.126, "600 K": 0.126}}, "minimum_thermal_conductivity": {"method": "Cahill and Pohl's formula, for comparison, with the speeds of sound from Voigt's averages of VASP's r²SCAN+rVV10 elastic constants. For those a learned potential proposed how the ions follow a strain.", "known_error": "It reads high. For about 35 chalcogenides, the value at 300 K was a median 1.3 times the measured one, and 1.1 to 2.1 for eight in ten. Such cells' Young's moduli average about 14% under the measured ones, so the speeds are probably a little low.", "longitudinal_and_transverse_speeds_km_per_s": [2.09, 1.11], "at_300_k_w_per_m_k": 0.22, "at_high_temperature_w_per_m_k": 0.23}, "thermodynamics": {"method": "Our harmonic sums over the same r²SCAN+rVV10 modes of our DFT code, at constant volume.", "known_error": "They weren't checked against measurements. They leave out anharmonicity, expansion, the glass transition and the configurational entropy.", "heat_capacity_j_per_g_k": {"100 K": 0.195, "150 K": 0.235, "200 K": 0.26, "250 K": 0.276, "300 K": 0.286, "400 K": 0.297, "500 K": 0.303, "600 K": 0.306}, "vibrational_entropy_at_300_k_j_per_k_and_mole_of_atoms": 38.7, "zero_point_energy_mev_per_atom": 34.5}, "vibrations": {"method": "Our sums over the same harmonic r²SCAN+rVV10 modes and Allen–Feldman diffusivities of our DFT code, with the cells pooled. A participation ratio is 1 where all atoms share a mode's energy equally.", "known_error": "They weren't checked against measurements. In four cells of various glasses, VASP's wavenumbers agreed within about 5 cm⁻¹ (root mean square). So small a cell describes the lowest band poorly, and overstates a localised mode's participation ratio.", "columns": ["per cent of the modes", "their mean diffusivity in mm²/s", "per cent of the conductivity at 300 K", "their mean participation ratio at Γ", "per cent of the infrared intensity at Γ, by the Born charges of every cell"], "by_wavenumber_per_cm": {"0 to 50": [17.0, 0.277, 46.3, 0.34, 0.4], "50 to 100": [23.4, 0.133, 30.4, 0.35, 1.5], "100 to 150": [15.2, 0.069, 10.0, 0.27, 1.8], "150 to 200": [10.7, 0.018, 1.8, 0.1, 1.8], "200 to 250": [4.9, 0.004, 0.2, 0.06, 0.9], "250 to 300": [0.5, 0.001, 0.0, 0.05, 0.5], "300 to 350": [5.3, 0.023, 1.0, 0.06, 20.9], "350 to 400": [9.5, 0.095, 6.8, 0.13, 51.0], "400 to 450": [7.4, 0.052, 2.7, 0.11, 13.2], "450 to 500": [5.5, 0.023, 0.9, 0.08, 7.8], "500 to 550": [0.6, 0.0, 0.0, 0.03, 0.2]}}, "dielectric_response": {"method": "Perturbation theory in r²SCAN+rVV10 by our DFT code, on one shifted k-point, with the ions' part from the harmonic modes at Γ. One soft mode can dominate that part in a cell, so these are medians over every cell.", "known_error": "These weren't checked against measurements, and defect levels in a quenched cell's gap can inflate them. In 99 chalcogenide cells the electronic constant was a median 6% above that of a method in VASP, and the static one 9%. In cell 1, the program warned that the k-points may be too few for this response.", "electronic_dielectric_constant": 5.88, "static_dielectric_constant": 7.72, "mean_born_charges_e": {"Se": -1.25, "Si": 2.11, "Te": -0.38}}, "run_times": ["r²SCAN+rVV10 relaxation, perturbation theory with a field and Allen–Feldman sums in our DFT code, 6 runs (100 atoms): 1,001 to 2,376 s each on 16 vCPUs (AMD EPYC)."]}